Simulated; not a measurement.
{"series": "Guests put into the same voids of amorphous Ni₅₀Ta₅₀, in which only the guest changes", "guest": "Ta", "host": "amorphous Ni₅₀Ta₅₀", "what": "One extra Ta atom, put in turn into each cell's roomiest void and the roomiest that lies 4.5 Å or more from that, and the lowest way that was found out of the place in which it comes to rest. That can be the site of a host atom, which it has pushed away. These are single hops, often uphill or with neighbours moving too, and not a path across the film.", "method": "Plane-wave PAW DFT in our DFT code, in neutral cells at the host's own lattice, with a Gaussian smearing of 0.1 eV and no vibrational terms. r²SCAN relaxed the atoms to about 0.025 eV/Å, and ran climbing-image elastic bands to 0.06, at the one k-point (¼, ¼, ¼) and without the program's default test that a top has only one unstable direction. Its energies are single points with a search for lower electronic states, on a shifted 2×2×2 mesh, with a smooth cutoff centred on 510 eV, and are extrapolated to no smearing. PBEsol and RPBE have the same structures, scaled to the host's volume in that functional, with no relaxation or search of their own, so a very low barrier can come out negative. They start from r²SCAN's state, or for a foreign guest from V to Ni afresh, with a moment on it.", "search": "The learned potential PET-MAD-S 1.6 let the guest fall, up to six times, to any lower state that it found within 2 Å or behind a barrier under 0.3 eV. It then pulled it in up to 16 directions until it rested in a well 2 Å or more away, and relaxed up to six of those paths. r²SCAN ran up to four of the lowest. From r²SCAN's start, another learned potential then made bands to up to 32 points around the guest, and r²SCAN ran up to three of the lowest. Where r²SCAN met a lower start, both searches proposed again from there, for up to six rounds in all. r²SCAN's lowest band from the last start that moves the guest 1.8 Å or more is given, with any that ends in a well preferred. In 3 of the voids a like guest's result pointed to a much lower path or site, so its path, or its whole structure with this guest in its place, was tried too, with more rounds from any lower start. ", "definitions": "The solution energy is the cell's with the guest, less the host's and that of an atom of the guest's element. Where the host relaxed to a lower state once the guest was taken out, that state is the reference (host_settled_by_eV). The barrier is the path's top over its start, and the top over the element is the sum of those two. Any settling of the glass along the path counts in its top and end. An element's reference is its crystal, relaxed in each functional: body-centred cubic Ta. A rate is (kT/h) exp(−barrier/kT), with that prefactor assumed, for a guest that is already at the start. It ignores the hop back, and so is no rate of diffusion. Neighbours lie within 0.45 Å of the sum of the two covalent radii. Charges and volumes are Bader's, and are null where the program warned of unstable basins at or beside the guest, and for Be, whose charges proved erratic. Moments are Hirshfeld's, and in a host that is otherwise no magnet a small one on the cell alone may be an artefact. atoms_near lists those within 3.6 Å of the guest, by their x, y and z from it in Å. band is at the one k-point, and gives each image's distance of the guest from its start in Å, and its energy in eV. Of the other bands, an unfinished one was usually stopped as too high, so its top is no saddle, and one to no well ends under 0.05 eV below its top. band's_warnings are the program's own codes. estimated_change_at_a_relaxed_volume_eV comes from the pressures and the bulk modulus, and isn't included in any value.", "lab_check": "This missed its check. In 16 scored cases in glasses of metals alone, the main method's mean barrier was on average 48% from the measured activation energy of diffusion (Hahn et al., 1987; Dörner and Mehrer, 1991; Sharma et al., 1994; Faupel et al., 2003; Rigoni et al., 2024), and too low in all, where our mark was 20%. So these single hops' barriers and rates shouldn't be taken for those of long-range diffusion. Changes between guests in one glass were off by a mean of 0.18 eV, or 65% of their measured size, and 8 of the 8 over 0.3 eV had the right sign. Ag's mean barrier in CuZr was 32% over a doubtful measurement that we had set aside beforehand. No solution energy was checked.", "known_errors": "Sites differ, so in nitrides and carbides a case's mean solution energy has a standard error of about 0.24 eV (34% of its typical size), and its mean barrier one of 0.23 eV (18%). In other hosts those are 0.16 eV (26%) and 0.18 eV (16%). A missed path leaves a barrier too high, and a missed site leaves a solution energy too high and usually its barrier too low. A settling of the glass that no run exposed counts as binding, and leaves a solution energy too low. The later rounds of the search lowered the first round's top by over 0.1 eV in 161 of 791 voids. In 5% of hops the motion across the top is chiefly the host's, so the barrier of the guest's own step may differ. In 15 cases, a search twice as hard from another seed moved 90 solution energies by a mean of 0.24 eV (31% of their mean size): 22 down and 14 up by over 0.1 eV, and at worst by 2.0. It moved 88 barriers by a mean of 0.29 eV (22% of their mean size): 22 down and 24 up by over 0.1 eV, and at worst by 2.5. It moved those 15 cases' mean barriers by a mean of 0.16 eV (12% of their mean size). Going from the one k-point to the mesh moved 1309 barriers of voids and vacancies by a mean of 0.05 eV (5% of their mean size), and a 3×3×3 mesh then moved 16 voids' barriers by a mean of 0.02 eV (1% of their mean size). VASP's r²SCAN, on the same structures, differed from 23 barriers by a mean of 0.005 eV (0.5% of their mean size). The test of a top's order left 13 voids' barriers unchanged, 12 of them in metallic glasses. Three more, in trial cells of nitrides, gave no comparison, as the repeat found a lower start. No larger cell was tried.", "the_host": {"cells": "3 periodic cells with no surface, chosen from four or five for a low energy and no strong Bragg peak, though so small a cell can be partly ordered or demixed. Learned potentials quenched them from the melt (NEP89, under 1 GPa, at about 2 and 8 K/ps). The learned PET-MAD-S 1.6 annealed each briefly and kept whichever of 450 or more local disturbances, swaps of unlike atoms among them, lowered it, and r²SCAN relaxed it to about zero stress. Such a glass can still settle further, and a deposited film can be more porous, less pure or crystalline.", "atoms_in_a_cell": {"Ni": 50, "Ta": 50}, "in_r²SCAN_without_spin": {"density_g_cm3": 13.91, "one_cell's_rough_bulk_modulus_GPa": 230, "states_at_the_Fermi_level_per_eV_and_atom": 0.83, "mean_Bader_charges_e": {"Ni": -0.81, "Ta": 0.81}}}, "over_the_voids": {"solution_energy_eV": {"count": 6, "mean": {"r²SCAN": 0.89, "RPBE": 0.82}, "r²SCAN's_range": [0.08, 2.08], "r²SCAN's_standard_error": 0.35, "methods'_agreement_beyond_0.05_eV": {"on_each_member's_sign": {"agree": 5, "disagree": 0, "too_close_to_tell": 1}, "on_each_pair's_order": {"agree": 14, "disagree": 0, "too_close_to_tell": 1}}}, "barrier_eV": {"count": 6, "mean": {"r²SCAN": 1.32, "PBEsol": 1.27, "RPBE": 1.17}, "r²SCAN's_range": [0.72, 1.9], "r²SCAN's_standard_error": 0.2, "methods'_agreement_beyond_0.05_eV": {"on_each_member's_sign": {"agree": 6, "disagree": 0}, "on_each_pair's_order": {"agree": 14, "disagree": 1}}}, "top_over_the_element_eV": {"count": 6, "mean": {"r²SCAN": 2.21, "PBEsol": 2.11, "RPBE": 1.99}, "r²SCAN's_range": [1.34, 3.37], "r²SCAN's_standard_error": 0.32, "methods'_agreement_beyond_0.05_eV": {"on_each_member's_sign": {"agree": 6, "disagree": 0}, "on_each_pair's_order": {"agree": 15, "disagree": 0}}}}, "voids": [{"cell": 1, "took_the_site_of_a_host_atom": "Ni", "solution_energy_eV": {"r²SCAN": 0.68, "PBEsol": 0.7, "RPBE": 0.69}, "barrier_eV": {"r²SCAN": 0.83, "PBEsol": 0.66, "RPBE": 0.72}, "top_over_the_element_eV": {"r²SCAN": 1.52, "PBEsol": 1.35, "RPBE": 1.41}, "end_over_start_eV": {"r²SCAN": 0.78, "PBEsol": 0.71, "RPBE": 0.74}, "log10_of_the_hop's_rate_per_s": {"100 °C": {"r²SCAN": 1.6, "PBEsol": 4.0, "RPBE": 3.2, "spread": 2.4}, "400 °C": {"r²SCAN": 6.9, "PBEsol": 8.2, "RPBE": 7.8, "spread": 1.3}}, "in_r²SCAN": {"start's_distance_from_the_void_Å": 2.5, "at_the_start": {"neighbours": {"Ni": {"count": 6, "shortest_Å": 2.38, "mean_Å": 2.6}, "Ta": {"count": 8, "shortest_Å": 2.55, "mean_Å": 3.08}}, "charge_e": 0.69, "volume_Å³": 14.9, "moment_μB": 0.0, "atoms_near": "Ni -1.67 1.46 0.85; Ni 2.04 1.22 0.16; Ni -0.06 2.37 -0.73; Ta 0.16 -2.40 -0.85; Ni -0.50 0.70 -2.49; Ni 2.28 -0.89 -1.31; Ta 0.02 -1.83 2.22; Ta -2.34 -1.55 0.73; Ni 1.46 0.33 2.51; Ta 0.43 2.38 1.86; Ta -2.77 0.62 -1.20; Ta 2.76 -1.19 1.13; Ta 2.08 1.51 -2.30; Ta -1.48 0.14 3.20"}, "host_atoms_displaced_over_1_Å_at_the_start": {"Ni": 1}, "rise_in_the_cell's_pressure_on_insertion_GPa": 2.97, "estimated_change_at_a_relaxed_volume_eV": {"solution_energy": -0.17, "barrier": 0.01}, "at_the_top": {"neighbours": {"Ni": {"count": 6, "shortest_Å": 2.34, "mean_Å": 2.72}, "Ta": {"count": 10, "shortest_Å": 2.64, "mean_Å": 3.27}}, "charge_e": 0.9, "volume_Å³": 15.4, "moment_μB": 0.0, "atoms_near": "Ni 2.31 -0.01 -0.40; Ni -0.75 1.76 -1.67; Ni 1.33 1.91 1.08; Ni -1.09 1.50 1.81; Ta -1.77 -1.95 0.24; Ta 0.87 0.04 -2.76; Ni 0.87 -2.20 1.81; Ta -2.15 -0.31 -2.31; Ta -0.27 -0.65 3.11; Ta -2.82 1.57 -0.14; Ni -0.51 3.24 0.18; Ta 1.77 2.53 -1.30; Ta 2.61 -0.12 2.15; Ta -0.34 -2.42 -2.38"}, "moving_most_across_the_top": "Ni, 3.0 Å from the guest", "at_the_end": {"neighbours": {"Ni": {"count": 6, "shortest_Å": 2.26, "mean_Å": 2.72}, "Ta": {"count": 10, "shortest_Å": 2.58, "mean_Å": 3.23}}, "charge_e": 0.77, "volume_Å³": 15.5, "moment_μB": 0.0}, "jump_Å": 2.0, "neighbours_left_behind": 5, "other_atoms_that_moved_over_1_Å": ["Ta 1.9", "Ni 1.6", "Ni 1.2"], "band": [[0.0, 0.0], [0.2, 0.43], [0.2, 0.29], [0.6, 0.36], [1.2, 0.37], [1.4, 0.78], [2.0, 0.64]], "other_bands'_tops_eV": ["1.65", "1.65 (unfinished)", "1.98 (unfinished)", "2.00 (unfinished)", "2.17 (unfinished)"], "moved_with_spin": false, "rise_in_the_cell's_pressure_from_start_to_top_GPa": -0.09}}, {"cell": 1, "took_the_site_of_a_host_atom": "Ni", "solution_energy_eV": {"r²SCAN": 0.08, "PBEsol": 0.03, "RPBE": 0.1}, "barrier_eV": {"r²SCAN": 1.9, "PBEsol": 1.88, "RPBE": 1.67}, "top_over_the_element_eV": {"r²SCAN": 1.98, "PBEsol": 1.9, "RPBE": 1.77}, "end_over_start_eV": {"r²SCAN": 1.53, "PBEsol": 1.36, "RPBE": 1.26}, "log10_of_the_hop's_rate_per_s": {"100 °C": {"r²SCAN": -12.8, "PBEsol": -12.5, "RPBE": -9.7, "spread": 3.1}, "400 °C": {"r²SCAN": -1.1, "PBEsol": -0.9, "RPBE": 0.6, "spread": 1.7}}, "in_r²SCAN": {"start's_distance_from_the_void_Å": 1.2, "at_the_start": {"neighbours": {"Ni": {"count": 6, "shortest_Å": 2.38, "mean_Å": 2.67}, "Ta": {"count": 8, "shortest_Å": 2.78, "mean_Å": 3.06}}, "charge_e": 0.61, "volume_Å³": 15.3, "moment_μB": 0.0, "atoms_near": "Ni -2.29 0.19 0.62; Ni 0.87 -1.80 1.37; Ni 0.17 -0.29 -2.46; Ni 0.27 -2.38 -1.06; Ta -0.66 2.09 -1.72; Ta 1.44 2.39 0.42; Ta -0.47 1.14 2.61; Ta 2.34 0.09 1.79; Ta 2.50 -1.05 -1.19; Ni -2.26 -0.05 -1.96; Ta -2.28 -2.03 -0.30; Ni -1.45 2.61 0.85; Ta -1.25 -1.85 2.63; Ta 2.36 1.49 -2.23"}, "host_atoms_displaced_over_1_Å_at_the_start": {"Ni": 3, "Ta": 1}, "rise_in_the_cell's_pressure_on_insertion_GPa": 2.6, "estimated_change_at_a_relaxed_volume_eV": {"solution_energy": -0.13, "barrier": -0.05}, "at_the_top": {"neighbours": {"Ni": {"count": 7, "shortest_Å": 2.35, "mean_Å": 2.74}, "Ta": {"count": 8, "shortest_Å": 2.77, "mean_Å": 3.12}}, "charge_e": 0.74, "volume_Å³": 15.4, "moment_μB": 0.0, "atoms_near": "Ni 0.29 -1.07 -2.08; Ni 0.54 -1.85 1.58; Ni -1.82 -0.47 1.67; Ni -2.05 -0.96 -1.45; Ta 1.83 1.80 1.04; Ni -1.13 2.12 1.49; Ta -0.20 2.58 -1.16; Ni 0.37 -2.93 -0.54; Ta 0.01 0.53 2.99; Ta 2.66 -1.44 -0.48; Ta 2.49 0.97 -1.67; Ta -1.97 -2.54 0.44; Ta -2.93 1.45 -0.13; Ni -1.80 1.33 -2.46; Ta 2.58 -0.68 2.35; Ni 0.50 1.27 -3.30"}, "moving_most_across_the_top": "Ni, 2.4 Å from the guest", "at_the_end": {"neighbours": {"Ni": {"count": 7, "shortest_Å": 2.44, "mean_Å": 2.63}, "Ta": {"count": 7, "shortest_Å": 2.82, "mean_Å": 3.07}}, "charge_e": 0.83, "volume_Å³": 14.7, "moment_μB": 0.0}, "jump_Å": 2.08, "neighbours_left_behind": 4, "other_atoms_that_moved_over_1_Å": ["Ni 2.1", "Ni 1.5", "Ni 1.3", "Ni 1.3", "Ni 1.2", "Ni 1.2", "Ta 1.1", "Ni 1.1", "Ta 1.0", "Ta 1.0"], "band": [[0.0, 0.0], [0.1, 0.18], [0.1, 0.39], [0.4, 1.48], [1.0, 1.87], [1.3, 1.6], [1.6, 1.17], [1.7, 1.11], [1.7, 1.36], [1.9, 1.39], [2.1, 1.4]], "band's_warnings": ["neb_end_point"], "other_bands'_tops_eV": ["1.90", "2.28 (unfinished)", "2.32 (unfinished)", "2.84 (unfinished)", "2.89 (unfinished)", "2.97 (unfinished)"], "moved_with_spin": false, "rise_in_the_cell's_pressure_from_start_to_top_GPa": 0.43}}, {"cell": 2, "took_the_site_of_a_host_atom": "Ta", "solution_energy_eV": {"r²SCAN": 0.49, "PBEsol": 0.44, "RPBE": 0.5}, "barrier_eV": {"r²SCAN": 1.75, "PBEsol": 1.74, "RPBE": 1.57}, "top_over_the_element_eV": {"r²SCAN": 2.24, "PBEsol": 2.18, "RPBE": 2.07}, "end_over_start_eV": {"r²SCAN": 1.12, "PBEsol": 1.13, "RPBE": 0.95}, "log10_of_the_hop's_rate_per_s": {"100 °C": {"r²SCAN": -10.7, "PBEsol": -10.6, "RPBE": -8.3, "spread": 2.4}, "400 °C": {"r²SCAN": 0.1, "PBEsol": 0.1, "RPBE": 1.4, "spread": 1.3}}, "in_r²SCAN": {"start's_distance_from_the_void_Å": 1.7, "at_the_start": {"neighbours": {"Ni": {"count": 5, "shortest_Å": 2.63, "mean_Å": 2.84}, "Ta": {"count": 9, "shortest_Å": 2.65, "mean_Å": 3.03}}, "charge_e": 0.33, "volume_Å³": 17.0, "moment_μB": 0.0, "atoms_near": "Ni -0.43 2.52 -0.60; Ta 1.70 1.09 -1.71; Ta -1.51 -1.68 1.45; Ni 2.43 -1.07 -0.64; Ta 2.40 0.36 1.45; Ni 1.19 -2.00 1.64; Ta -1.66 -1.43 -1.84; Ta 0.52 -2.85 -0.66; Ta -2.89 0.68 0.14; Ni 0.95 -1.23 -2.56; Ni 1.41 2.54 0.79; Ta -1.32 0.96 2.70; Ta -2.05 1.41 -2.23"}, "host_atoms_displaced_over_1_Å_at_the_start": {"Ni": 2, "Ta": 2}, "rise_in_the_cell's_pressure_on_insertion_GPa": 2.79, "estimated_change_at_a_relaxed_volume_eV": {"solution_energy": -0.15, "barrier": -0.07}, "at_the_top": {"neighbours": {"Ni": {"count": 4, "shortest_Å": 2.57, "mean_Å": 2.69}, "Ta": {"count": 7, "shortest_Å": 2.49, "mean_Å": 2.73}}, "charge_e": -0.16, "volume_Å³": 16.7, "moment_μB": 0.0, "atoms_near": "Ta -1.65 0.17 1.86; Ta 0.65 -0.39 -2.45; Ni 1.58 1.96 -0.52; Ta 2.57 -0.27 0.16; Ni -0.44 1.84 -1.83; Ni -0.96 2.45 0.46; Ta -1.44 -2.39 0.23; Ta -2.68 0.00 -1.02; Ta 1.13 1.50 2.18; Ni 1.17 -2.62 0.21; Ta 0.78 -1.43 2.40"}, "moving_most_across_the_top": "Ta, 2.6 Å from the guest", "at_the_end": {"neighbours": {"Ni": {"count": 6, "shortest_Å": 2.41, "mean_Å": 2.8}, "Ta": {"count": 7, "shortest_Å": 2.5, "mean_Å": 2.83}}, "charge_e": 0.2, "volume_Å³": 15.4, "moment_μB": 0.0}, "jump_Å": 2.24, "neighbours_left_behind": 6, "other_atoms_that_moved_over_1_Å": ["Ta 2.0", "Ni 2.0", "Ta 1.3", "Ni 1.2"], "band": [[0.0, 0.0], [0.5, 0.28], [0.8, 0.45], [0.8, 0.54], [0.8, 0.81], [0.9, 0.95], [1.2, 1.35], [1.5, 1.78], [1.7, 1.52], [1.9, 1.4], [2.2, 1.24]], "other_bands'_tops_eV": ["1.78", "2.08", "2.08", "2.46 (unfinished)", "3.49 (unfinished)"], "moved_with_spin": false, "rise_in_the_cell's_pressure_from_start_to_top_GPa": 0.59}}, {"cell": 2, "solution_energy_eV": {"r²SCAN": 0.14, "PBEsol": 0.12, "RPBE": 0.09}, "barrier_eV": {"r²SCAN": 1.2, "PBEsol": 1.12, "RPBE": 1.08}, "top_over_the_element_eV": {"r²SCAN": 1.34, "PBEsol": 1.24, "RPBE": 1.17}, "end_over_start_eV": {"r²SCAN": 0.97, "PBEsol": 1.02, "RPBE": 0.96}, "log10_of_the_hop's_rate_per_s": {"100 °C": {"r²SCAN": -3.3, "PBEsol": -2.3, "RPBE": -1.7, "spread": 1.6}, "400 °C": {"r²SCAN": 4.2, "PBEsol": 4.7, "RPBE": 5.1, "spread": 0.9}}, "in_r²SCAN": {"start's_distance_from_the_void_Å": 3.5, "at_the_start": {"neighbours": {"Ni": {"count": 8, "shortest_Å": 2.51, "mean_Å": 2.82}, "Ta": {"count": 8, "shortest_Å": 2.69, "mean_Å": 3.14}}, "charge_e": 0.82, "volume_Å³": 15.7, "moment_μB": 0.0, "atoms_near": "Ni 0.34 -2.41 0.63; Ni 0.42 1.61 -2.01; Ta -2.51 0.08 0.97; Ni 1.94 -0.24 1.86; Ni 2.38 -1.38 -0.24; Ni -0.77 1.17 2.58; Ta 1.65 -0.72 -2.34; Ta 2.70 1.26 -0.15; Ni -0.87 -0.41 -2.82; Ni 1.31 2.20 1.63; Ta -2.23 1.49 -1.43; Ni -2.54 -1.25 -1.14; Ta -1.12 2.79 0.61; Ta -0.25 -1.20 3.06; Ta -0.59 -2.85 -1.70"}, "host_atoms_displaced_over_1_Å_at_the_start": {"Ni": 3, "Ta": 1}, "rise_in_the_cell's_pressure_on_insertion_GPa": 2.92, "estimated_change_at_a_relaxed_volume_eV": {"solution_energy": -0.16, "barrier": -0.03}, "at_the_top": {"neighbours": {"Ni": {"count": 8, "shortest_Å": 2.47, "mean_Å": 2.71}, "Ta": {"count": 7, "shortest_Å": 2.74, "mean_Å": 3.12}}, "charge_e": 0.73, "volume_Å³": 15.0, "moment_μB": 0.0, "atoms_near": "Ni 0.02 -2.45 0.26; Ni -0.71 2.38 -0.52; Ni 0.48 -1.32 -2.13; Ni -1.72 0.52 -1.87; Ta 0.86 1.35 -2.22; Ni -1.20 0.92 2.34; Ta 2.28 1.32 0.95; Ta -2.26 -1.23 1.12; Ta 0.26 -1.03 2.60; Ni 2.57 -0.35 -1.27; Ni -2.61 1.21 0.50; Ni -1.78 -1.88 -1.41; Ta 0.25 2.86 1.77; Ta 3.09 -1.55 1.01"}, "moving_most_across_the_top": "Ni, 2.8 Å from the guest", "at_the_end": {"neighbours": {"Ni": {"count": 8, "shortest_Å": 2.53, "mean_Å": 2.82}, "Ta": {"count": 7, "shortest_Å": 2.7, "mean_Å": 3.05}}, "charge_e": 0.81, "volume_Å³": 15.4, "moment_μB": 0.0}, "jump_Å": 3.64, "neighbours_left_behind": 10, "other_atoms_that_moved_over_1_Å": ["Ni 2.7", "Ni 2.7", "Ni 2.2", "Ta 1.2", "Ta 1.1"], "band": [[0.0, 0.0], [0.5, 0.36], [0.7, 0.65], [1.2, 0.83], [1.6, 0.82], [1.6, 0.47], [1.9, 0.36], [2.6], [2.9, 1.14], [3.2, 0.97], [3.6, 0.94]], "band's_warnings": ["neb_end_point"], "other_bands'_tops_eV": ["1.70 (unfinished)", "2.03 (unfinished)", "2.90 (unfinished)", "3.65 (unfinished)"], "moved_with_spin": false, "rise_in_the_cell's_pressure_from_start_to_top_GPa": 0.26}}, {"cell": 3, "took_the_site_of_a_host_atom": "Ta", "solution_energy_eV": {"r²SCAN": 1.85, "PBEsol": 1.79, "RPBE": 1.69}, "barrier_eV": {"r²SCAN": 1.52, "PBEsol": 1.42, "RPBE": 1.3}, "top_over_the_element_eV": {"r²SCAN": 3.37, "PBEsol": 3.21, "RPBE": 2.99}, "end_over_start_eV": {"r²SCAN": 0.1, "PBEsol": 0.11, "RPBE": 0.02}, "log10_of_the_hop's_rate_per_s": {"100 °C": {"r²SCAN": -7.6, "PBEsol": -6.3, "RPBE": -4.6, "spread": 3.0}, "400 °C": {"r²SCAN": 1.8, "PBEsol": 2.5, "RPBE": 3.4, "spread": 1.6}}, "in_r²SCAN": {"start's_distance_from_the_void_Å": 1.3, "at_the_start": {"neighbours": {"Ni": {"count": 9, "shortest_Å": 2.49, "mean_Å": 2.79}, "Ta": {"count": 6, "shortest_Å": 2.72, "mean_Å": 3.0}}, "charge_e": 0.82, "volume_Å³": 15.1, "moment_μB": 0.0, "atoms_near": "Ni -1.91 -0.29 -1.58; Ni -2.03 1.39 0.50; Ni 0.28 2.48 0.72; Ni 0.66 -2.63 0.01; Ta 2.30 -1.05 -1.01; Ni 0.08 -1.70 -2.21; Ni -0.97 2.28 -1.38; Ni -0.18 -1.73 2.27; Ta -1.88 -2.18 0.22; Ni 2.00 -1.48 1.54; Ta -0.32 0.96 2.76; Ta 2.30 0.93 1.67; Ta 1.61 2.39 -1.36; Ta -0.21 0.72 -3.16; Ni -2.44 -0.55 2.23"}, "host_atoms_displaced_over_1_Å_at_the_start": {"Ni": 2, "Ta": 2}, "rise_in_the_cell's_pressure_on_insertion_GPa": 3.23, "estimated_change_at_a_relaxed_volume_eV": {"solution_energy": -0.21, "barrier": -0.04}, "at_the_top": {"neighbours": {"Ni": {"count": 6, "shortest_Å": 2.42, "mean_Å": 2.63}, "Ta": {"count": 9, "shortest_Å": 2.76, "mean_Å": 3.27}}, "charge_e": 0.7, "volume_Å³": 15.7, "moment_μB": 0.0, "atoms_near": "Ni -0.99 -0.79 -2.06; Ni -1.44 1.93 -0.42; Ni 1.15 2.14 0.28; Ni -1.54 -0.98 1.94; Ta -0.76 -2.65 -0.10; Ta 0.64 0.53 2.66; Ta 2.48 -1.06 -0.84; Ni 0.05 1.98 -2.11; Ni 0.68 -2.03 1.99; Ta -3.05 -0.47 -0.23; Ni -2.85 1.09 1.50; Ta -1.07 2.69 2.01; Ta 3.13 0.50 1.54; Ta 2.53 1.87 -1.72; Ta 0.77 0.13 -3.51"}, "moving_most_across_the_top": "Ta, 2.8 Å from the guest", "at_the_end": {"neighbours": {"Ni": {"count": 6, "shortest_Å": 2.53, "mean_Å": 2.65}, "Ta": {"count": 9, "shortest_Å": 2.79, "mean_Å": 3.14}}, "charge_e": 0.77, "volume_Å³": 15.2, "moment_μB": 0.0}, "jump_Å": 2.51, "neighbours_left_behind": 7, "other_atoms_that_moved_over_1_Å": ["Ni 3.0", "Ta 2.0", "Ni 1.6", "Ta 1.0"], "band": [[0.0, 0.0], [0.2, 0.3], [0.6, 1.08], [1.0, 1.55], [1.5, 0.96], [1.7, 0.5], [1.8, 0.15], [2.0, 0.24], [2.3, 0.49], [2.5, 0.35], [2.5, 0.06]], "other_bands'_tops_eV": ["2.15 (unfinished)"], "moved_with_spin": false, "rise_in_the_cell's_pressure_from_start_to_top_GPa": 0.29}}, {"cell": 3, "took_the_site_of_a_host_atom": "Ta", "doubts": ["Some of these results are doubtful; see the notes after them."], "solution_energy_eV": {"r²SCAN": 2.08, "PBEsol": 2.0, "RPBE": 1.85}, "barrier_eV": {"r²SCAN": 0.72, "PBEsol": 0.79, "RPBE": 0.69}, "top_over_the_element_eV": {"r²SCAN": 2.8, "PBEsol": 2.79, "RPBE": 2.54}, "end_over_start_eV": {"r²SCAN": 0.03, "PBEsol": 0.0, "RPBE": -0.01}, "log10_of_the_hop's_rate_per_s": {"100 °C": {"r²SCAN": 3.1, "PBEsol": 2.3, "RPBE": 3.6, "spread": 1.3}, "400 °C": {"r²SCAN": 7.7, "PBEsol": 7.2, "RPBE": 8.0, "spread": 0.8}}, "in_r²SCAN": {"start's_distance_from_the_void_Å": 2.2, "at_the_start": {"neighbours": {"Ni": {"count": 7, "shortest_Å": 2.52, "mean_Å": 2.8}, "Ta": {"count": 8, "shortest_Å": 2.75, "mean_Å": 3.1}}, "charge_e": 0.75, "volume_Å³": 15.6, "moment_μB": 0.0, "atoms_near": "Ni 2.27 -1.08 0.22; Ni 0.32 -2.55 -0.33; Ni 0.77 1.59 -1.97; Ni -1.75 -1.73 -1.17; Ni -1.47 -1.95 1.26; Ta -2.66 0.43 -0.55; Ta 0.40 1.00 2.54; Ta 2.42 1.48 0.54; Ta 0.08 -0.86 -2.79; Ni -1.75 2.27 1.04; Ta 0.29 3.23 0.13; Ta -2.29 0.14 2.34; Ni 2.83 0.32 -1.69; Ta 0.89 -2.58 2.05; Ni 2.20 -0.58 2.56; Ni 2.14 -1.94 -1.98; Ta -1.51 2.25 -2.36"}, "host_atoms_displaced_over_1_Å_at_the_start": {"Ni": 2, "Ta": 2}, "rise_in_the_cell's_pressure_on_insertion_GPa": 3.44, "estimated_change_at_a_relaxed_volume_eV": {"solution_energy": -0.23, "barrier": -0.05}, "at_the_top": {"neighbours": {"Ni": {"count": 8, "shortest_Å": 2.42, "mean_Å": 2.69}, "Ta": {"count": 7, "shortest_Å": 2.69, "mean_Å": 3.17}}, "charge_e": 0.79, "volume_Å³": 15.0, "moment_μB": 0.0, "atoms_near": "Ni -0.43 -2.38 -0.07; Ni 1.36 -1.42 -1.68; Ni 2.58 0.11 0.54; Ni -2.03 -1.10 1.31; Ni 1.90 0.87 -1.68; Ta 1.32 2.32 0.32; Ni -0.25 1.97 -1.94; Ni 1.23 0.08 2.53; Ta -0.74 1.41 2.36; Ni -2.34 -1.36 -1.08; Ta -0.69 -0.49 -2.83; Ta -2.80 0.96 -0.46; Ta 0.07 -2.02 2.30"}, "moving_most_across_the_top": "Ni, 6.2 Å from the guest", "at_the_end": {"neighbours": {"Ni": {"count": 5, "shortest_Å": 2.43, "mean_Å": 2.51}, "Ta": {"count": 9, "shortest_Å": 2.64, "mean_Å": 3.12}}, "charge_e": 0.68, "volume_Å³": 14.8, "moment_μB": 0.0}, "jump_Å": 2.34, "neighbours_left_behind": 8, "other_atoms_that_moved_over_1_Å": ["Ni 4.3", "Ni 2.3", "Ta 2.3"], "band": [[0.0, 0.0], [0.6, 0.47], [1.0], [1.3, -0.3], [1.9, -0.82], [2.2, -0.54], [2.1, -0.07], [2.2, -0.02], [2.1, 0.4], [2.2, 0.05], [2.3, 0.1]], "band's_warnings": ["neb_end_point"], "other_bands'_tops_eV": ["2.14 (unfinished)", "2.39 (unfinished)"], "moved_with_spin": false, "rise_in_the_cell's_pressure_from_start_to_top_GPa": 0.38}, "notes_on_the_results": {"doubts": ["Between its ends the band dips 0.8 eV below both, so the barrier isn't that of leaving the lowest state on the way."]}}], "run_times": ["a search for paths on the learned potential PET-MAD-S 1.6 (101 atoms): 4,041 s on 16 vCPUs (Intel Xeon).", "r²SCAN relaxations and elastic bands in our DFT code, for a guest in a void, 18 runs (101 atoms): 38 to 131 s each on one H100.", "searches for saddles and their ends with a learned potential, and not DFT, 8 runs (101 atoms): 55 to 158 s each on one shared H100.", "searches for lower electronic states, and single points in r²SCAN, PBEsol and RPBE, in our DFT code, 7 runs (100 to 101 atoms): 60 to 192 s each on one H100.", "a search for paths on the learned potential PET-MAD-S 1.6, 2 runs (101 atoms): 1,654 to 2,678 s each on 4 vCPUs (AMD EPYC 9755, Intel Xeon).", "r²SCAN relaxation of an element's crystal in our DFT code (1 atoms): 11 s on 8 vCPUs (AMD EPYC).", "PBEsol relaxation of an element's crystal in our DFT code (1 atoms): 8 s on 8 vCPUs (AMD EPYC).", "RPBE relaxation of an element's crystal in our DFT code (1 atoms): 9 s on 8 vCPUs (AMD EPYC).", "searches for lower electronic states, and single points in r²SCAN, PBEsol and RPBE, in our DFT code, 2 runs (100 atoms): 58 to 72 s each on one H200."]}